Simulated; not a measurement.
{"formula": "Zr7Co3", "space_group": "P6_3mc", "property": "orbital make-up of the electronic states", "method": {"name": "r²SCAN, with Löwdin's projections of the states", "program": "our DFT code", "known_error": "In our tests on 61 crystals, our DFT code and VASP agreed within 0.05 eV on a centre and 1 point on a share nine times in ten, but another choice of orbitals often changes a share by 10 to 60% of itself, and typically moves a centre by 0.1 eV, or by 0.3 for an early metal's d and 0.7 for a metal's p."}, "notes": ["Our DFT code projects the states on free atoms' orbitals, made orthogonal by Löwdin's method, and our own script averages over energy, so counts and shares are approximate.", "A shell's centre is the mean energy of the middle 80% of its filled states, over all its element's atoms, and its marks are the means around their 10% and 90% points. Its count includes its share of the bonds, so a formally empty shell has one too.", "Energies are from the Fermi level, and states are counted down to −12 eV, or −17 for Zr 4d. A shell may have gaps between its marks, so its centre is a mean and needn't be a level. Weight in a distant band can pull a mark far out, and the centre too.", "Densities of states are of both spins, and are converged to about 5%, except beside narrow peaks and in dips. Those at the Fermi level are averaged over about 0.1 eV, so beside a steep edge they take in its tail.", "The rest of the states lies in shells that aren't named, such as most elements' outer s, or in no orbital, as between the atoms. Most metals' empty p shells aren't projected on, so their neighbours' counts and shares take in part of that weight.", "The remaining notes are on the crystal's structure and ground state.", "r²SCAN puts the magnetic metals Cr, Fe and Co too low in energy beside many of their compounds, so one that has been made can seem unstable, most of all where that element is among its competing phases."], "values": {"filled_shells": {"Zr 4d": {"electrons_per_atom": 3.1, "centre_eV": -1.75, "lower_mark_eV": -3.3, "upper_mark_eV": -0.3}, "Co 3d": {"electrons_per_atom": 7.9, "centre_eV": -1.96, "lower_mark_eV": -2.8, "upper_mark_eV": -1.0}}, "states_at_the_fermi_level_per_eV_per_atom": 0.87, "mean_states_per_eV_per_atom_in_ranges_from_the_fermi_level": {"−1.5 to 0 eV": 1.09, "−0.3 to 0 eV": 1.11, "0 to 0.3 eV": 0.71, "0 to 1.5 eV": 1.0}, "shares_at_the_fermi_level_percent": {"Zr 4d": 65, "Co 3d": 17, "the rest": 18}, "states_at_the_fermi_level_per_eV_per_atom_of_its_element": {"Zr 4d": 0.81, "Co 3d": 0.5}}, "structure": {"cell": {"a": 8.901, "c": 5.601}, "sites": [["Zr", "2b", "1/3", "2/3", 0], ["Zr", "6c", 0.1298, 0.8702, 0.2024], ["Zr", "6c", 0.4616, 0.5384, 0.5084], ["Co", "6c", 0.1889, 0.8111, 0.7552]], "relaxed_in": "r²SCAN", "starting_structure": "a calculated one from the Alexandria database"}, "ground_state": {"method": "r²SCAN", "program": "our DFT code", "energy_above_hull_meV_per_atom": 29, "magnetic_order": "none"}, "notes_on_the_results": {"notes": ["Within 1.5 eV of the Fermi level the density of states, per eV and atom and averaged over about 0.1 eV, is highest (1.56) at the lower end of that range. Within 1.5 eV of the Fermi level it is lowest (0.53) at −1.05 eV."]}, "run_times": {"this_property": ["Our DFT code, r²SCAN single point with density of states (20 atoms, 175 k-points, 972-point k-mesh for the density of states): 3.5 min on 16 vCPUs (Intel Xeon)."]}}